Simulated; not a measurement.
{"formula": "Ti5NbN6", "space_group": "C2/m", "property": "plasma frequency and Fermi velocity", "method": {"name": "r²SCAN", "program": "The DFT code and BoltzTraP2 26.3.1", "known_error": "In our tests on 28 metals, its plasma frequencies missed the measured ones by 13% in the median and were mostly too high, most of all in the magnets Fe and FeSn, at 1.7 and 2.6 times the measured."}, "notes": ["BoltzTraP2 interpolated the bands from 4069 irreducible k-points. The sums over the Fermi surface are at 300 K, without spin–orbit coupling. The plasma frequency is Drude's, unscreened. All electrons are taken to have one mean free path λ, which isn't calculated. Correlations that make electrons heavier are left out."], "structure": {"cell": {"a": 5.223, "b": 9.05, "c": 5.221, "beta": 109.43}, "sites": [["Ti", "2a", 0, 0, 0], ["Ti", "4g", 0, 0.3329, 0], ["Ti", "4h", 0, 0.1652, 0.5], ["Nb", "2d", 0, 0.5, 0.5], ["N", "4i", 0.2444, 0, 0.7561], ["N", "8j", 0.2451, 0.1706, 0.2465]], "relaxed_in": "r²SCAN", "starting_structure": "a calculated one from the Alexandria database"}, "values": {"plasma_frequency_eV": 6.74, "rms_fermi_velocity_1e5_m_per_s": 6.27, "resistivity_times_mean_free_path_1e-16_ohm_m2": 7.11, "lowest_plasma_frequency_eV": 6.58, "highest_plasma_frequency_eV": 6.89, "resistivity_times_mean_free_path_along_best_axis_1e-16_ohm_m2": 6.84, "resistivity_times_mean_free_path_along_worst_axis_1e-16_ohm_m2": 7.31}, "ground_state": {"method": "r²SCAN", "program": "dft", "energy_above_hull_meV_per_atom": 33, "magnetic_order": "none"}, "notes_on_the_results": {"notes": ["The plasma frequency is 6.89 eV at 6° from [101], 6.74 along b and 6.58 at 6° from [10−1], with a root mean square of 6.74. On their own k-mesh, these sums have 0.43 states per eV and atom at the Fermi level.", "The resistivity times λ is 6.84 × 10⁻¹⁶ Ω m² at 2° from [101], 7.21 along b and 7.31 at 2° from [10−1], with a harmonic mean of 7.11."]}, "run_times": {"this_property": ["r²SCAN single point with band energies, 9 runs (12 atoms, 448 k-points): from 12 s (bands at 183 k-points) to 28 s (bands at 1,357 k-points) on 16 vCPUs (AMD EPYC), summing to 2.6 min.", "BoltzTraP2, band interpolation and Boltzmann transport, 3 runs (12 atoms, 7 bands): from 9 s (183 irreducible k-points) to 13 s (1,241 irreducible k-points) on 4 vCPUs (AMD EPYC), summing to 32 s.", "BoltzTraP2, band interpolation and Boltzmann transport (12 atoms, 7 bands, 4,069 irreducible k-points): 52 s on 32 vCPUs (AMD EPYC).", "Together these used 72 vCPU-minutes."]}}